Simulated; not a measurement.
{"material": "amorphous Si₆₂Ba₁₅Al₁₄Ca₉ oxynitride with 15% N", "family": "silicate glasses and oxynitrides", "design": {"base": "Si", "second": "Al", "second_percent": 14, "third": "Ba", "third_percent": 15, "fourth": "Ca", "fourth_percent": 9, "nitrogen": 15}, "nominal_atomic_percent": {"Al": 5.44, "Ba": 5.83, "Ca": 3.5, "N": 9.17, "O": 51.95, "Si": 24.1}, "method": "One cell of this glass, which learned potentials quenched from the melt and DFT then relaxed. One cell's values scatter about the glass's. Springs kept the hot anions from pairing. So fast a quench leaves more disorder than a real glass has, and the composition may really crystallise or unmix. VASP then calculated the cells in r²SCAN+rVV10 at one k-point, without spin. A cell counts as relaxed if no force is over 0.15 eV/Å. A learned potential proposes how the ions follow a strain or a field, and directions in which it slides are pinned. That can leave one cell's modulus a fifth too high. The moduli are Voigt's averages, an upper bound. Neighbours are counted within 1.32 times the cation's usual distance to its three nearest anions, and their means are over the cations. The mean bond length averages each kind of bond's median. The formation energy is from the elements' crystals and molecules, whose runs had their own cutoff and k-meshes, with no correction. The electrons' responses are plain r²SCAN's. The spectrum is of independent electrons on a finer mesh, with the empty bands raised by HSE06's shift. Tauc's line is fitted where α is 30,000 to 200,000 per cm, and no gap is given where it ends well below the cells' lowest transitions. The index is at 633 nm, from ε∞ in a finite field, with that spectrum's dispersion.", "check_against_measurements": {"summary": "Against measurements on dense films and bulk glasses of oxides and oxynitrides, this method's mean error, and its root-mean-square error in a change, were: density 1% low and 5% (45 cases); Young's modulus 18% low and 21% (29 cases); index 1% high and 3% (34 cases); dielectric constant κ 3% low and 37% (76 cases); Tauc gap 13% low and 23% (31 cases, and 1 with no value). Over amorphous materials of all sorts, they were 1% high and 2% for 50 bond lengths, and 1% high and 13% for 53 coordination numbers. No formation energy or thermal conductivity was compared.", "properties": {"density": {"bar": "met", "least_change_taken_as_resolved": "12%"}, "Young's modulus": {"bar": "missed, with an error in a change of 21% (23% among films), against a bar of 11% and 64% for predicting no change", "least_change_taken_as_resolved": "26%"}, "refractive index": {"bar": "missed, with an error in a change of 4.1% among films, against a bar of 3.5% and 19% for predicting no change", "least_change_taken_as_resolved": "7%"}, "dielectric constant κ": {"bar": "missed, with an error in a change of 37% (45% among films), against a bar of 15% and 90% for predicting no change", "least_change_taken_as_resolved": "57%"}, "Tauc gap": {"bar": "missed, with an error in a change of 23%, against a bar of 9% and 39% for predicting no change", "least_change_taken_as_resolved": "26%"}, "mean bond length": {"bar": "missed, with an error in a change of 2.7% among films, against a bar of 2% and 22% for predicting no change", "least_change_taken_as_resolved": "4%"}, "mean coordination number": {"bar": "missed, with an error in a change of 13% (15% among films), against a bar of 10% and 69% for predicting no change", "least_change_taken_as_resolved": "17%"}}}, "atoms_in_the_cell": {"Al": 6, "Ba": 6, "Ca": 3, "N": 10, "O": 53, "Si": 25}, "density_g_per_cm3": 3.226, "youngs_modulus_gpa": 73.994, "mean_coordination": 4.675, "mean_bond_length_angstrom": 2.026, "formation_energy_ev_per_atom": -2.796, "static_dielectric_constant": 8.87, "refractive_index": 1.658, "tauc_gap_ev": 5.788, "bulk_modulus_gpa": 49.136, "shear_modulus_gpa": 29.621, "electronic_dielectric_constant": 2.701, "hse06_gap_between_levels_at_gamma_ev": 4.748, "failures": [], "structure_from_the_learned_potential": {"cubic_cell_side_angstrom": 11.299, "positions_angstrom": {"Al": [[7.943, 3.83, 0.08], [3.957, 9.199, 5.512], [0.297, 9.407, 2.971], [0.588, 5.291, 7.661], [2.941, 5.112, 6.003], [9.046, 0.901, 6.4]], "Ba": [[2.68, 10.846, 11.227], [7.327, 4.334, 5.651], [5.634, 0.008, 8.102], [10.193, 1.121, 0.359], [9.491, 8.464, 6.911], [4.755, 4.647, 0.379]], "Ca": [[1.194, 7.402, 10.292], [2.055, 3.003, 9.109], [10.615, 6.08, 2.187]], "N": [[3.83, 6.32, 7.16], [0.235, 9.108, 4.877], [6.908, 4.175, 9.899], [0.676, 10.759, 7.362], [2.068, 2.131, 3.295], [6.23, 9.362, 10.955], [1.883, 6.664, 5.514], [2.88, 8.989, 7.049], [5.647, 0.332, 1.18], [0.996, 7.637, 2.883]], "O": [[3.153, 11.292, 8.614], [1.601, 9.397, 9.495], [7.393, 0.44, 6.095], [2.077, 3.383, 0.1], [1.624, 0.171, 4.977], [10.185, 11.252, 5.47], [3.728, 0.11, 3.104], [9.596, 0.636, 8.06], [7.638, 6.928, 5.612], [4.833, 7.549, 9.38], [1.119, 6.974, 8.005], [4.254, 3.755, 9.317], [7.118, 6.903, 10.331], [7.337, 5.023, 1.17], [3.129, 4.31, 2.357], [0.522, 1.14, 9.603], [3.609, 6.952, 2.692], [7.667, 0.138, 10.552], [0.528, 4.114, 2.276], [1.267, 10.811, 2.443], [10.51, 4.754, 6.731], [2.793, 9.006, 4.256], [9.64, 3.918, 11.012], [7.584, 2.246, 0.713], [8.545, 7.389, 1.727], [0.149, 3.341, 4.752], [4.807, 2.455, 2.964], [10.249, 9.456, 1.916], [5.732, 8.258, 6.909], [6.499, 5.993, 7.971], [0.245, 4.806, 9.329], [1.889, 5.938, 0.925], [2.408, 8.426, 0.676], [10.596, 6.397, 11.191], [3.683, 3.982, 4.876], [9.031, 5.708, 9.094], [6.326, 6.567, 2.964], [7.281, 9.419, 5.004], [5.68, 1.818, 10.181], [6.358, 0.426, 3.698], [7.71, 9.917, 1.835], [5.154, 7.167, 0.769], [5.027, 10.599, 5.623], [8.756, 5.367, 3.338], [10.697, 1.753, 2.646], [8.989, 9.196, 10.998], [5.149, 7.98, 4.516], [7.778, 9.521, 8.612], [6.152, 2.663, 7.644], [5.254, 9.175, 2.289], [0.204, 2.219, 7.226], [1.93, 4.311, 7.176], [9.222, 2.6, 5.984]], "Si": [[7.734, 9.811, 10.147], [6.526, 10.876, 5.062], [11.213, 0.834, 8.14], [8.891, 8.922, 1.312], [6.63, 1.166, 0.015], [1.843, 4.332, 1.326], [6.189, 9.985, 1.265], [2.285, 7.333, 1.816], [3.404, 3.191, 3.505], [2.424, 7.352, 7.024], [7.408, 5.674, 9.303], [7.737, 6.053, 2.344], [2.151, 0.417, 3.47], [10.224, 5.209, 10.185], [5.172, 6.999, 7.857], [0.382, 10.64, 5.667], [5.117, 0.864, 2.761], [10.712, 3.238, 6.189], [5.082, 7.599, 2.717], [2.119, 10.124, 8.139], [0.422, 2.745, 3.281], [5.728, 3.178, 9.077], [6.525, 8.018, 5.45], [5.771, 7.739, 10.714], [1.542, 7.972, 4.51]]}}, "structure_relaxed_by_dft": {"cubic_cell_side_angstrom": 11.291, "positions_angstrom": {"Al": [[7.953, 3.816, 0.096], [3.962, 9.188, 5.498], [0.285, 9.402, 2.963], [0.6, 5.281, 7.68], [2.943, 5.103, 6.0], [9.027, 0.909, 6.41]], "Ba": [[2.653, 10.851, 11.222], [7.316, 4.336, 5.658], [5.608, 0.02, 8.091], [10.174, 1.078, 0.377], [9.483, 8.442, 6.889], [4.768, 4.618, 0.401]], "Ca": [[1.212, 7.4, 10.293], [2.082, 2.977, 9.089], [10.602, 6.076, 2.198]], "N": [[3.841, 6.312, 7.145], [0.227, 9.103, 4.868], [6.928, 4.155, 9.887], [0.67, 10.756, 7.359], [2.057, 2.127, 3.28], [6.217, 9.35, 10.934], [1.888, 6.661, 5.512], [2.885, 8.985, 7.042], [5.624, 0.33, 1.163], [0.992, 7.632, 2.879]], "O": [[3.136, 0.011, 8.608], [1.603, 9.384, 9.48], [7.379, 0.452, 6.093], [2.094, 3.374, 0.095], [1.613, 0.169, 4.972], [10.162, 11.249, 5.479], [3.722, 0.109, 3.106], [9.582, 0.654, 8.069], [7.642, 6.929, 5.602], [4.829, 7.53, 9.375], [1.142, 6.961, 8.013], [4.257, 3.784, 9.318], [7.111, 6.883, 10.332], [7.342, 5.011, 1.182], [3.112, 4.316, 2.363], [0.526, 1.132, 9.61], [3.602, 6.942, 2.693], [7.645, 0.141, 10.529], [0.523, 4.113, 2.269], [1.26, 10.803, 2.433], [10.517, 4.762, 6.736], [2.79, 9.0, 4.255], [9.649, 3.915, 11.025], [7.58, 2.237, 0.723], [8.532, 7.385, 1.72], [0.154, 3.35, 4.754], [4.795, 2.457, 2.929], [10.248, 9.449, 1.883], [5.735, 8.249, 6.905], [6.51, 5.983, 7.964], [0.258, 4.797, 9.344], [1.895, 5.936, 0.913], [2.42, 8.425, 0.673], [10.603, 6.404, 11.197], [3.684, 3.967, 4.874], [9.041, 5.71, 9.105], [6.321, 6.555, 2.973], [7.274, 9.418, 4.987], [5.659, 1.834, 10.18], [6.353, 0.429, 3.683], [7.701, 9.911, 1.825], [5.158, 7.159, 0.79], [5.021, 10.596, 5.611], [8.761, 5.379, 3.354], [10.669, 1.753, 2.658], [8.97, 9.186, 10.969], [5.14, 7.975, 4.513], [7.76, 9.521, 8.579], [6.133, 2.664, 7.632], [5.25, 9.171, 2.29], [0.207, 2.225, 7.233], [1.938, 4.305, 7.18], [9.214, 2.609, 5.994]], "Si": [[7.714, 9.807, 10.118], [6.523, 10.879, 5.053], [11.202, 0.835, 8.145], [8.881, 8.915, 1.295], [6.616, 1.171, 0.011], [1.839, 4.331, 1.316], [6.177, 9.975, 1.255], [2.282, 7.33, 1.815], [3.397, 3.186, 3.498], [2.435, 7.346, 7.021], [7.415, 5.66, 9.3], [7.734, 6.05, 2.352], [2.143, 0.415, 3.465], [10.229, 5.206, 10.199], [5.179, 6.984, 7.849], [0.367, 10.63, 5.664], [5.109, 0.86, 2.743], [10.706, 3.242, 6.193], [5.078, 7.585, 2.687], [2.115, 10.12, 8.125], [0.413, 2.746, 3.279], [5.728, 3.184, 9.074], [6.52, 8.017, 5.439], [5.767, 7.724, 10.71], [1.537, 7.967, 4.506]]}}, "run_times": ["melt and quench on the learned potential PET-MAD-S 1.6 (with VASP's single points, to correct its pressure), 6 runs (98 to 103 atoms): 5,642 to 15,181 s each on 4 vCPUs (AMD EPYC).", "r²SCAN+rVV10 relaxation in VASP, 6 runs (98 to 103 atoms): 361 to 801 s each on 16 vCPUs (AMD EPYC, Intel Xeon).", "r²SCAN response to a field in VASP, 4 runs (98 to 103 atoms): 1,227 to 2,889 s each on 16 vCPUs (AMD EPYC, Intel Xeon).", "r²SCAN+rVV10 force constants in VASP, 4 runs (98 to 103 atoms): 441 to 622 s each on 16 vCPUs (AMD EPYC, Intel Xeon).", "r²SCAN+rVV10 elastic constants in VASP, 6 runs (98 to 103 atoms): 432 to 866 s each on 16 vCPUs (AMD EPYC, Intel Xeon).", "HSE06 levels in VASP, 4 runs (98 to 103 atoms): 176 to 404 s each on 16 vCPUs (AMD EPYC, Intel Xeon).", "r²SCAN optical spectrum in VASP, 4 runs (98 to 103 atoms): 398 to 650 s each on 16 vCPUs (AMD EPYC, Intel Xeon)."]}